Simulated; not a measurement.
{"formula": "Pt4AuZn10", "space_group": "R-3m", "property": "plasma frequency and Fermi velocity", "method": {"name": "r²SCAN", "program": "The DFT code and BoltzTraP2 26.3.1", "known_error": "In our tests on 28 metals, its plasma frequencies missed the measured ones by 13% in the median and were mostly too high, most of all in the magnets Fe and FeSn, at 1.7 and 2.6 times the measured."}, "notes": ["BoltzTraP2 interpolated the bands from 4807 irreducible k-points. The sums over the Fermi surface are at 300 K, without spin–orbit coupling. The plasma frequency is Drude's, unscreened. All electrons are taken to have one mean free path λ, which isn't calculated. Correlations that make electrons heavier are left out."], "structure": {"cell": {"a": 4.216, "c": 50.668}, "sites": [["Pt", "6c", 0, 0, 0.1998], ["Pt", "6c", 0, 0, 0.401], ["Au", "3a", 0, 0, 0], ["Zn", "6c", 0, 0, 0.0527], ["Zn", "6c", 0, 0, 0.1495], ["Zn", "6c", 0, 0, 0.25], ["Zn", "6c", 0, 0, 0.3514], ["Zn", "6c", 0, 0, 0.4515]], "relaxed_in": "r²SCAN", "starting_structure": "a calculated one from the Alexandria database"}, "values": {"plasma_frequency_eV": 6.55, "rms_fermi_velocity_1e5_m_per_s": 10.4, "resistivity_times_mean_free_path_1e-16_ohm_m2": 12.7, "lowest_plasma_frequency_eV": 5.29, "highest_plasma_frequency_eV": 7.09, "resistivity_times_mean_free_path_along_best_axis_1e-16_ohm_m2": 11.1, "resistivity_times_mean_free_path_along_worst_axis_1e-16_ohm_m2": 18.4}, "ground_state": {"method": "r²SCAN", "program": "dft", "energy_above_hull_meV_per_atom": 97, "magnetic_order": "none"}, "notes_on_the_results": {"notes": ["The plasma frequency is 7.09 eV in the ab plane and 5.29 along c, with a root mean square of 6.55. On their own k-mesh, these sums have 0.26 states per eV and atom at the Fermi level.", "The resistivity times λ is 11.1 × 10⁻¹⁶ Ω m² in the ab plane and 18.4 along c, with a harmonic mean of 12.7."]}, "run_times": {"this_property": ["r²SCAN single point with band energies, 16 runs (15 atoms, 196 k-points): from 14 s (bands at 111 k-points) to 84 s (bands at 816 k-points) on 16 vCPUs, summing to 13 min.", "BoltzTraP2, band interpolation and Boltzmann transport, 5 runs (15 atoms): from 13 s (9 bands, 40 irreducible k-points) to 28 s (10 bands, 1,633 irreducible k-points) on 4 vCPUs, summing to 94 s.", "BoltzTraP2, band interpolation and Boltzmann transport (15 atoms, 10 bands, 4,807 irreducible k-points): 2.0 min on 32 vCPUs (AMD EPYC).", "Together these used 4.7 vCPU-hours."]}}